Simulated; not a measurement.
{"formula": "Bi4SiTe7", "space_group": "P-3m1", "property": "point defect", "of": {"defect": "Te vacancy", "site": ["Te", "2c", 0, 0, 0.2217]}, "method": {"name": "DD-RSH-CAM supercell at one k-point, with the atoms held where r²SCAN+rVV10 left them after a search in PBEsol, and corrected for its size", "program": "VASP 6.6.1, with our DFT code for the band gap and the permittivities, and pydefect 0.10.1 for the correction", "known_error": "Seven anion vacancies' levels were 0.2 eV from measured ones on average."}, "notes": ["Only the nearest neighbours are listed, so longer bonds may be left out.", "The remaining notes are on the crystal's structure and ground state.", "Without spin–orbit coupling, the gap in r²SCAN+rVV10 of a compound of Pb, Bi or Po can be far wider than the real one, as it is in PbTe and Bi₂Te₃.", "With spin–orbit coupling a gap in r²SCAN+rVV10 is usually too narrow, so it needn't be nearer the real one than the gap without."], "caution": "Some of these results are doubtful; see the notes after them.", "structure": {"cell": {"a": 4.336, "c": 24.426}, "sites": [["Bi", "2d", "1/3", "2/3", 0.1502], ["Bi", "2d", "1/3", "2/3", 0.4154], ["Si", "1a", 0, 0, 0], ["Te", "1b", 0, 0, 0.5], ["Te", "2c", 0, 0, 0.2217], ["Te", "2d", "1/3", "2/3", 0.6559], ["Te", "2d", "1/3", "2/3", 0.936]], "relaxed_in": "r²SCAN+rVV10", "starting_structure": "a calculated one from the Alexandria database"}, "values": {"host_band_gap_eV": 0.74}, "ground_state": {"method": "r²SCAN+rVV10", "program": "our DFT code", "energy_above_hull_meV_per_atom": 76, "magnetic_order": "none"}, "notes_on_the_results": {"notes": ["By its imaginary polar vibration the perfect crystal would distort at 0 K, and these numbers are for the undistorted form.", "Charges from +2 to −2 were calculated, in a supercell of 84 atoms whose images lie 11.5 Å apart. There, at one mean-value k-point, away from Γ, VASP relaxed 18 defect structures with PBEsol, and then, with r²SCAN+rVV10, the best at each charge that the defect held. A relaxation stops, often at its first step in the second functional, once it is predicted to gain under 4 meV more in the first or 8 meV in the second, and that gain is counted. One that runs out of steps may have up to 50 meV left. The size correction (after Kumagai and Oba) uses a static permittivity taken as 29 to over 200 by axis. In our DFT code's perturbation theory with r²SCAN a polar vibration is imaginary, at 25i cm⁻¹, so the crystal has no static permittivity of its own, and that vibration is taken as real and very soft. Of three sites it is on the one that is lowest at a charge of 0, by 0.61 and 0.68 eV in PBEsol. Its other charges were started only there, and on another site its levels may differ. Of the four sites that Te has, only three were calculated.", "VASP then ran DD-RSH-CAM on four of the defect's structures and on the perfect cell, with the atoms held. Those are the states that were stable in r²SCAN or might become so, and the hybrid hasn't tested any other charge. The valence-band top is the perfect cell's highest level, moved by r²SCAN's step from its k-point to the true top, and the gap of 0.7 eV is DD-RSH-CAM's by our DFT code. Spin–orbit coupling is left out, and may narrow that gap by up to about 1 eV. DD-RSH-CAM's share of exact exchange falls from 100% at short range to 3% at long range, which is the inverse of the crystal's electronic permittivity, and is half way between at 0.4 Å.", "As the Fermi level rises through the gap, the defect's charge seems to go from +2 to 0, then −2. (+2/0) isn't settled, and came out 0.43 eV above the valence-band top and 0.31 eV below the conduction-band bottom. It takes more than one electron at once (negative U), and there the charge +1 lies 0.22 eV higher. (0/−2) isn't settled: at a charge of −1, its hole might trap itself in so polar a crystal, and no distortion that would trap it was calculated. Whatever that state's energy, the charges 0 and −2 cross 0.54 eV above the valence-band top and 0.20 eV below the conduction-band bottom. The charge of 0 may not be stable at all, since the state at a charge of −1 may lie lower.", "Counting from the valence-band top, the study from r²SCAN+rVV10's energies, in HSE06's gap of 0.9 eV, has (+2/0) at 0.43 eV; (0/−2) unsettled at 0.58 eV. That puts (+2/0) 0.49 eV below HSE06's conduction-band bottom.", "At a charge of 0, its 3 nearest Bi (at first 3.05 Å away) move by up to 0.1 Å outwards and 0.4 Å inwards. At a charge of −2, one Bi atom nearby moves 1.0 Å towards the site, and then has 4 Te at 3.12 to 3.47 Å and 2 Bi at 3.19 to 3.27 Å. At a charge of +2, its 3 nearest Bi (at first 3.05 Å away) move about 0.2 Å outwards.", "The remaining notes are on the crystal's structure and ground state.", "Spin–orbit coupling takes the ground state's density of states at the Fermi level from 0.00 to 0.02 per eV per atom."]}, "run_times": {"this_property": ["Our DFT code, r²SCAN DFPT permittivity and Born charges with their ground state (12 atoms, 144 k-points, 288-point k-mesh for the density and further k-points of its own for the field's response): 1.7 min on 16 vCPUs (AMD EPYC).", "Our DFT code, RPA@r²SCAN dielectric matrix at one q-point with its ground state (12 atoms, 4 k-points, 1,659 empty bands, 150 eV screening cutoff): 56 s on 16 vCPUs (AMD EPYC).", "Our DFT code, DD-RSH-CAM single point (12 atoms, 36 k-points): 92 s on 16 vCPUs (AMD EPYC).", "Our DFT code, DD-RSH-CAM's screened stand-in single point with band energies (12 atoms, 36 k-points, bands at 4 k-points): 2.2 min on 16 vCPUs (AMD EPYC).", "Our DFT code, r²SCAN single point, 2 runs (12 atoms): 9 s (27 k-points) and 14 s (144 k-points) on 4 vCPUs (AMD EPYC).", "Our DFT code, r²SCAN single point with band energies (12 atoms, 98 k-points, bands at 39 k-points): 12 s on 16 vCPUs (AMD EPYC).", "Our DFT code, r²SCAN single point with band energies (12 atoms, 98 k-points, bands at 3 k-points): 13 s on 4 vCPUs (AMD EPYC).", "Our DFT code, HSE06 single point with band energies (12 atoms, 36 k-points, bands at 4 k-points): 2.1 min on 16 vCPUs (AMD EPYC).", "Our DFT code, r²SCAN single point with band energies (12 atoms, 98 k-points, bands at 4 k-points): 16 s on 4 vCPUs (AMD EPYC).", "Our DFT code, r²SCAN DFPT Γ-point phonons, permittivity and Born charges with their ground state (12 atoms, 144 k-points, 288-point k-mesh for the density and further k-points of its own for the field's response): 2.6 min on 16 vCPUs (AMD EPYC).", "Our DFT code, r²SCAN DFPT Γ-point phonons with their ground state (12 atoms, 441 k-points): 3.4 min on 16 vCPUs (AMD EPYC).", "pydefect, finite-size charge corrections, 19 runs: 2 to 4 s each on 4 vCPUs, summing to 62 s.", "Its runs, timed or not, include those on the perfect crystal, and the semilocal search for the defect's structures."]}}